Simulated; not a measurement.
{"formula": "Ba2SbTeSe5", "space_group": "Cmc2_1", "property": "plasma frequency and Fermi velocity", "method": {"name": "r²SCAN+rVV10", "program": "The DFT code and BoltzTraP2 26.3.1", "known_error": "In our tests on 28 metals, its plasma frequencies missed the measured ones by 13% in the median and were mostly too high, most of all in the magnets Fe and FeSn, at 1.7 and 2.6 times the measured."}, "notes": ["BoltzTraP2 interpolated the bands from 1205 irreducible k-points. The sums over the Fermi surface are at 300 K, without spin–orbit coupling. The plasma frequency is Drude's, unscreened. All electrons are taken to have one mean free path λ, which isn't calculated. Correlations that make electrons heavier are left out."], "caution": "Some of these results are doubtful; see the notes after them.", "values": {"plasma_frequency_eV": 3.02, "rms_fermi_velocity_1e5_m_per_s": 10.0, "resistivity_times_mean_free_path_1e-16_ohm_m2": 54.2, "lowest_plasma_frequency_eV": 0.23, "highest_plasma_frequency_eV": 5.21, "resistivity_times_mean_free_path_along_best_axis_1e-16_ohm_m2": 18.1, "resistivity_times_mean_free_path_along_worst_axis_1e-16_ohm_m2": null}, "structure": {"cell": {"a": 5.017, "b": 17.904, "c": 12.528}, "sites": [["Ba", "4a", 0, 0.107, 0], ["Ba", "4a", 0, 0.134, 0.3628], ["Sb", "4a", 0, 0.4407, 0.2573], ["Te", "4a", 0, 0.2167, 0.6397], ["Se", "4a", 0, 0.031, 0.6917], ["Se", "4a", 0, 0.2913, 0.0524], ["Se", "4a", 0, 0.3186, 0.3624], ["Se", "4a", 0, 0.3571, 0.6794], ["Se", "4a", 0, 0.4819, 0.9299]], "relaxed_in": "r²SCAN+rVV10", "starting_structure": "a calculated one from the Alexandria database"}, "ground_state": {"method": "r²SCAN+rVV10", "program": "dft", "energy_above_hull_meV_per_atom": 54, "magnetic_order": "none"}, "notes_on_the_results": {"notes": ["The plasma frequency is 5.21 eV along a, 0.23 along b and 0.23 along c, with a root mean square of 3.02. On their own k-mesh, these sums have 0.11 states per eV and atom at the Fermi level.", "The resistivity times λ is 18.1 × 10⁻¹⁶ Ω m² along a, 8200 along c and 8700 along b, with a harmonic mean of 54.2. A product of over 999 isn't given as a value, since it is only rough, and the k-mesh's noise can make it far too low.", "Its free electrons move almost only along one direction. Such a metal often opens a gap by a Peierls distortion, which needs a larger cell or less symmetry than the relaxation allows."]}, "run_times": {"this_property": ["r²SCAN+rVV10 single point with band energies, 9 runs (18 atoms, 96 k-points): from 27 s (bands at 34 k-points) to 4.3 min (bands at 1,205 k-points) on 16 vCPUs (AMD EPYC), summing to 19 min.", "BoltzTraP2, band interpolation and Boltzmann transport, 5 runs (18 atoms, 4 bands): from 2 s (34 irreducible k-points) to 8 s (1,205 irreducible k-points) on 4 vCPUs (AMD EPYC), summing to 18 s.", "Together these used 5.1 vCPU-hours."]}}